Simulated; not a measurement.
{"formula": "AuNpN", "space_group": "P4/nmm", "property": "orbital make-up of the electronic states", "method": {"name": "r²SCAN, with Löwdin's projections of the states", "program": "our DFT code", "known_error": "In our tests on 61 crystals, our DFT code and VASP agreed within 0.05 eV on a centre and 1 point on a share nine times in ten, but another choice of orbitals often changes a share by 10 to 60% of itself, and typically moves a centre by 0.1 eV, or by 0.3 for an early metal's d and 0.7 for a metal's p."}, "notes": ["Our DFT code projects the states on free atoms' orbitals, made orthogonal by Löwdin's method, and our own script averages over energy, so counts and shares are approximate.", "A shell's centre is the mean energy of the middle 80% of its filled states, over all its element's atoms, and its marks are the means around their 10% and 90% points. Its count includes its share of the bonds, so a formally empty shell has one too.", "What a shell has below the lowest energy that is counted, as in the 2s bands of N, O and F, is left out, so its count can be short.", "Energies are from the Fermi level, and states are counted down to −12 eV. A shell may have gaps between its marks, so its centre is a mean and needn't be a level. Weight in a distant band can pull a mark far out, and the centre too.", "In reality the 5f states of Np are much changed by spin–orbit coupling and by correlation, which are left out, so their figures are only a rough guide.", "Densities of states are of both spins, and are converged to about 5%, except beside narrow peaks and in dips. Those at the Fermi level are averaged over about 0.1 eV, so beside a steep edge they take in its tail.", "The rest of the states lies in shells that aren't named, such as most elements' outer s, or in no orbital, as between the atoms. Most metals' empty p shells aren't projected on, so their neighbours' counts and shares take in part of that weight.", "The d shell of Np is wide enough to take in part of the neighbours' states, so its weight in the filled states and at the Fermi level can be too high.", "These states are calculated without spin–orbit coupling, which would split Au 5d.", "The remaining notes are on the crystal's structure and ground state.", "A partly filled 5f shell has several states in r²SCAN, and a calculation can end in one that is up to 0.1 eV per atom above the lowest, with another gap and another ranking of the magnetic orders. In our tests, r²SCAN's volumes for metals with moments on uranium, plutonium or americium ran from 6% too small to 15% too large.", "The ground state's moments on neptunium are the spins alone, without the orbital moments that spin–orbit coupling brings. The real moments on neptunium, and their order, may be quite different, and in many such metals they vanish.", "DFT can miss strong correlation in the 5f bands of neptunium, so the real states at the Fermi level may be quite different.", "r²SCAN can give a metal moments that are too large, or that the real one lacks, and can choose the wrong order."], "values": {"filled_shells": {"Au 5d": {"electrons_per_atom": 9.7, "centre_eV": -4.02, "lower_mark_eV": -5.1, "upper_mark_eV": -2.8}, "Np 6d": {"electrons_per_atom": 1.9, "centre_eV": -3.79, "lower_mark_eV": -5.4, "upper_mark_eV": -1.2}, "Np 5f": {"electrons_per_atom": 3.9, "centre_eV": -1.18, "lower_mark_eV": -3.4, "upper_mark_eV": -0.3}, "N 2p": {"electrons_per_atom": 3.6, "centre_eV": -3.58, "lower_mark_eV": -5.0, "upper_mark_eV": -2.3}}, "states_at_the_fermi_level_per_eV_per_atom": 0.43, "mean_states_per_eV_per_atom_in_ranges_from_the_fermi_level": {"−1.5 to 0 eV": 0.79, "−0.3 to 0 eV": 0.44, "0 to 0.3 eV": 0.38, "0 to 1.5 eV": 0.91}, "shares_at_the_fermi_level_percent": {"Np 5f": 77, "Np 6d": 10, "N 2p": 3, "Au 5d": 2, "the rest": 7}, "states_at_the_fermi_level_per_eV_per_atom_of_its_element": {"Au 5d": 0.027, "Np 6d": 0.13, "Np 5f": 0.99, "N 2p": 0.044}}, "structure": {"origin_choice": 2, "cell": {"a": 3.903, "c": 7.151}, "sites": [["Au", "2c", 0.25, 0.25, 0.4167], ["Np", "2c", 0.25, 0.25, 0.8458], ["N", "2a", 0.75, 0.25, 0]], "relaxed_in": "r²SCAN", "starting_structure": "a calculated one from the Alexandria database"}, "ground_state": {"method": "r²SCAN", "program": "our DFT code", "energy_above_hull_meV_per_atom": 0, "magnetic_order": "ferromagnetic"}, "notes_on_the_results": {"notes": ["Within 1.5 eV of the Fermi level the density of states, per eV and atom and averaged over about 0.1 eV, is highest (1.96) at +1.20 eV. It stays above half of that from +0.73 to +1.43 eV. Within 1.5 eV of the Fermi level it is lowest (0.26) at −1.25 eV."]}, "run_times": {"this_property": ["Our DFT code, r²SCAN single point with density of states (6 atoms, 405 k-points, 2,601-point k-mesh for the density of states, spin-polarised): 12 s on 16 vCPUs (AMD EPYC)."]}}